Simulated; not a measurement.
{"formula": "MgZn3Se4", "space_group": "P-43m", "property": "point defect", "of": {"defect": "Se vacancy"}, "method": {"name": "r²SCAN supercell at one k-point, searched from several starting structures in PBEsol, corrected for its size, and set against HSE06's band edges, with the energies of the states that are stable or nearly so from a larger supercell of 96 atoms", "program": "VASP 6.6.1, with our DFT code for the band edges and the permittivity, and pydefect 0.10.1 for the correction", "known_error": "Seven anion vacancies' levels were 0.6 eV from measured ones on average; formation energies were 0.5 eV off for Schottky and Frenkel pairs, nearly all in halides, and a like calculation of neutral oxygen vacancies was 0.8 eV off; those tests had no larger supercell."}, "notes": ["The remaining notes are on the crystal's structure and ground state.", "The gap in r²SCAN is typically 20 to 30% too narrow, by our tests."], "caution": "Some of these results are doubtful; see the notes after them.", "values": {"host_band_gap_eV": 2.63, "stable_charges": [2, 0], "transition_levels": [{"charges": "+2/0", "above_valence_band_eV": 1.52, "below_conduction_band_eV": 1.11}], "formation_energy_with_fermi_level_at_valence_band_top_eV": {"+2": -0.76, "+1": 1.07, "0": 2.28, "-1": 4.91, "-2": 7.59}, "formation_energy_with_fermi_level_in_mid_gap_eV": 1.87, "growth_for_these_energies": {"favours_the_defect": "most", "chemical_potentials_from_elements_at_0_K_eV": {"Se": -1.7}, "in_equilibrium_with": ["the phases into which the crystal would decompose, in its place", "elemental Zn", "solid MgSe from the Materials Project"]}, "opposite_growth": {"chemical_potentials_from_elements_at_0_K_eV": {"Se": -0.03}, "in_equilibrium_with": ["the phases into which the crystal would decompose, in its place", "solid ZnSe from the Materials Project", "solid MgSe₂ from the Materials Project"], "adds_to_formation_energy_eV": 1.67}, "capture_of_a_carrier": {"charge_before": 1, "captures": "electron", "zero_phonon_line_eV": 1.43, "relaxation_energy_eV": 1.27, "mean_phonon_energy_meV": 13, "huang_rhys_factor": 98.3, "classical_barrier_to_nonradiative_capture_eV": 0.0, "emission_peak_if_radiative_eV": null, "emission_width_at_300_K_eV": null}}, "structure": {"cell": {"a": 5.738}, "sites": [["Mg", "1a", 0, 0, 0], ["Zn", "3c", 0, 0.5, 0.5], ["Se", "4e", 0.2562, 0.2562, 0.2562]], "relaxed_in": "r²SCAN", "starting_structure": "an ordered model of a disordered alloy, made by putting other elements into a structure from the Materials Project or the Crystallography Open Database and relaxing it with the learned potential PET-OMat"}, "ground_state": {"method": "r²SCAN", "program": "our DFT code", "energy_above_hull_meV_per_atom": 14, "magnetic_order": "none"}, "notes_on_the_results": {"notes": ["Charges from +2 to −4 were calculated, in a supercell of 48 atoms whose images lie 9.9 Å apart. There, at one mean-value k-point, away from Γ, VASP relaxed 19 defect structures with PBEsol, and then, with r²SCAN, the best at each charge that the defect held. A relaxation stops, often at its first step in the second functional, once it is predicted to gain under 4 meV more in the first or 8 meV in the second, and that gain is counted. One that runs out of steps may have up to 50 meV left. The size correction (after Kumagai and Oba) uses a static permittivity of 8.8.", "Aligned by the mean electrostatic potential, HSE06's valence-band top lies 0.34 eV below r²SCAN's, and its conduction-band bottom 0.17 eV above r²SCAN's, whose gap is 2.12 eV with the supercell's settings. Unless it is said below, a deep level stays put while those edges move, so its depth changes by that edge's shift.", "With r²SCAN, VASP also relaxed the states that are stable or nearly so in a larger supercell, of 96 atoms whose images lie 14.1 Å apart, and corrected them likewise. That changed their energies by −0.01 eV at +2, −0.07 eV at +1, −0.07 eV at 0, −0.04 eV at −1 and +0.03 eV at −2. The results include those changes, while the structures, the relaxation that follows a capture and any other state's energy are the first cell's. Counting from the valence-band top, the first cell alone gave (+2/0) at 1.55 eV; (0/−1) at 2.60 eV; (−1/−2) at 2.61 eV.", "The level (+2/0) takes more than one electron at once (negative U), and there the charge +1 lies 0.31 eV higher. No negative state was found to be stable in the gap (though −1 misses by under 0.01 eV).", "At a charge of +2, its 3 nearest Zn (at first 2.46 Å away) move about 0.6 Å outwards, and its nearest Mg (at first 2.55 Å away) moves about 0.5 Å outwards. At a charge of 0, its 3 nearest Zn (at first 2.46 Å away) move by up to 0.6 Å outwards and 0.6 Å inwards, and its nearest Mg (at first 2.55 Å away) moves about 0.4 Å inwards.", "At a charge of −2 it or the atoms near it can rearrange, but the best such structure that was found misses being stable by 0.05 eV where it comes nearest: one Zn atom nearby moves 1.0 Å towards the site, and then has 1 Zn at 2.44 Å and 2 Se at 2.62 Å, while 2 other Zn atoms move 0.7 to 0.8 Å.", "These energies put the crystal 14 meV per atom above its competing phases of other formulas, which is within the functional's error, so it is taken as level with them, which narrows the chemical potentials' range or fixes them.", "At a charge of +1 the defect can capture an electron from the conduction-band bottom, which frees 1.43 eV. The atoms then move, by 11.9 amu^½ Å in mass-weighted distance, and give 1.27 eV to phonons, so the emission peaks at 0.15 eV. Of that relaxation, 0.11 eV is the correction for the cell's size, mostly for the ions' polarisation beyond it. The motion and its forces are only those within the cell. By the forces that set off that motion, the phonons' mean energy is 13 meV, and so the Huang–Rhys factor is 98. That makes the band 0.30 eV wide at half its height in the cold, and 0.61 eV at 300 K. The two states' parabolas cross 0.00 eV up, which is the classical barrier to capture without light. Any error in HSE06's gap passes into these energies. This capture is at the level (+1/0), 1.21 eV above the valence-band top and 1.43 eV below the conduction-band bottom. That isn't among the levels above, since the state at a charge of +1 misses being stable by 0.31 eV where it comes nearest. In that state, with one unpaired electron and 38% of the atoms' spin on one Mg and two Zn, its 3 nearest Zn (at first 2.46 Å away) move by 0.2 to 0.4 Å outwards, and its nearest Mg (at first 2.55 Å away) moves about 0.3 Å inwards. Stiff modes rule the phonons' mean energy, so the Huang–Rhys factor is a lower bound. By these energies so much of what the capture frees goes to phonons that it would hardly give light, so its peak and width are only for information. In our tests in GaN, this method's emission peaks were 0.15 to 0.9 eV too low.", "With the Fermi level at the valence-band top, the formation energy is 11.31 eV at a charge of −3 and 15.33 eV at −4. By these runs those charges are never stable, and in a larger cell the defect may not keep them.", "With the Fermi level less than 0.38 eV above the valence-band top its energy is below zero, so it would form until it had pushed the Fermi level back.", "Only the nearest neighbours are listed, so longer bonds may be left out. HSE06 often makes so wide a gap too narrow, by a few tenths of an eV or, in the widest, by over 2 eV, so levels may lie further from one edge or both than is given, and one just inside the true gap may be missed. The edges' error also passes into the formation energies of charged states, and of those with a shallow or localised carrier.", "Another form of this crystal is 2 meV per atom lower, so this one may be unstable to a distortion that this supercell can't hold."]}, "run_times": {"this_property": ["Our DFT code, r²SCAN single point (8 atoms, 54 k-points): 3 s on 4 vCPUs (AMD EPYC 9R45).", "Our DFT code, HSE06 single point (8 atoms, 54 k-points): 18 s on 16 vCPUs (AMD EPYC).", "Our DFT code, r²SCAN single point with band energies (8 atoms, 5×5×5 k-mesh, bands at 4 k-points): 8 s on 4 vCPUs (AMD EPYC).", "Our DFT code, r²SCAN DFPT Γ-point phonons, permittivity and Born charges with their ground state (8 atoms, 5×5×5 k-mesh, further k-points of its own for the field's response): 76 s on 4 vCPUs (Intel Xeon 6975P-C).", "pydefect, finite-size charge corrections, 30 runs: 2 to 4 s each on 4 vCPUs (AMD EPYC), summing to 65 s.", "Its runs, timed or not, include those on the perfect crystal, and any on an element, but not those behind its hull of competing phases."]}}